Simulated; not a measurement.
{"formula": "SnVO2", "space_group": "R-3m", "property": "surface energy and work function", "of": {"face": "(1 0 -1 1)", "termination": "half a plane of Sn, with O at 0.29 Å beneath it as cut"}, "method": {"name": "r²SCAN on a slab", "program": "dft", "known_error": "In our r²SCAN tests on four faces of Fe and Ni, work functions were 0.25 to 1.0 eV too low, and Fe's mean surface energy matched measurement; other magnets' are untested."}, "notes": ["The slab was started in the crystal's magnetic order, and no other was tried at the face.", "The surface stress is rough: in our test on one face of a metal, it went from 0.8 to 1.9 N/m with the mesh and the thickness.", "The moments are sizes, for each element's outermost atoms, however deep those lie. Each is within a sphere whose radius is about 0.4 of its atom's shortest bond, so a change in that bond at the face changes the value by that alone.", "The cut leaves half of one plane on each side, and a face that ends in a whole plane can have very different values.", "The cut breaks 9.7 V–O (2.02 Å), 4.8 Sn–O (2.29 Å) and 4.8 Sn–Sn (3.02 Å) bonds per nm², for the two new faces together.", "The slab's atoms weren't shaken in DFT, so any distortion that orders the orbitals at the face may have been missed. In our tests with a U on six faces whose ions have a choice of orbitals, shaking lowered two surface energies, by 12 and 23%.", "The slab is bare and stoichiometric. A learned potential (PET-OMat) chose its cut and starting positions, from which r²SCAN relaxed it. A reconstruction may have been missed, and no other thickness was tried.", "The values leave out spin–orbit coupling.", "The remaining notes are on the crystal's structure and ground state.", "Without a U, r²SCAN can turn an insulating oxide or halide with moments into a metal.", "r²SCAN can give a metal moments that are too large, or that the real one lacks, and can choose the wrong order."], "caution": "Some of these results are doubtful; see the notes after them.", "structure": {"cell": {"a": 3.074, "c": 19.841}, "sites": [["Sn", "3a", 0, 0, 0], ["V", "3b", 0, 0, 0.5], ["O", "6c", 0, 0, 0.1157]], "relaxed_in": "r²SCAN", "starting_structure": "a calculated one from the Alexandria database", "slab": {"atoms": 64, "thickness_A": 10.5, "surface_cell": {"a": 6.83, "b": 12.41, "gamma": 102.7}}}, "values": {"surface_energy_J_per_m2": 0.75, "work_function_eV": 4.25, "tensile_surface_stress_averaged_over_directions_N_per_m": 1.3, "outer_atoms_move_out_from_slab_middle_A": {"Sn": 0.29}, "moment_within_spheres_of_topmost_atoms_μB": {"V": {"least": 0.68, "greatest": 1.45}}, "their_moment_within_spheres_in_the_crystal_μB": {"V": 1.5}}, "ground_state": {"method": "r²SCAN", "program": "dft", "energy_above_hull_meV_per_atom": 133, "magnetic_order": "antiferromagnetic", "kind_of_order_is_decided_in_this_method": false}, "notes_on_the_results": {"notes": ["In r²SCAN+U (U = 1 eV on V) the crystal is a metal. Here it's relaxed and cut without the U, which our slabs keep only for closed shells, or for magnets with a clear gap. The slab's d or f electrons may still have settled in other orbitals than the crystal's, which isn't checked directly.", "Another cut of this face gives 0.81 J/m², as the mean of its two sides.", "The remaining notes are on the crystal's structure and ground state.", "The magnetic order is undecided, since the lowest states are too close to rank with confidence.", "In its magnetic order, a distortion strains the crystal by up to 2.0% and shifts atoms by up to 0.02 Å, which is averaged out in the structure that is given."]}, "run_times": {"this_property": ["The learned potential PET-OMat, first guess at the structure, which DFT may not use (8 atoms): 16 s on 4 vCPUs (Intel Xeon).", "The learned potential PET-OMat, screening and relaxations of candidate slabs, 3 runs (at most 96 atoms): from 28 s (1 face) to 2.5 min (12 faces) on 16 vCPUs (Intel Xeon), summing to 3.8 min.", "r²SCAN relaxation in a fixed cell, 4 runs (spin-polarised, cell with vacuum): from 2.0 min (24 atoms, 72 k-points, 6 steps) to 17 min (64 atoms, 18 k-points, 14 steps) on 16 vCPUs (AMD EPYC), summing to 29 min.", "r²SCAN single point, 8 runs (spin-polarised): from 21 s (8 atoms, 1,872 k-points) to 9.0 min (64 atoms, 40 k-points, cell with vacuum) on 16 vCPUs (AMD EPYC), summing to 22 min.", "Together these used 15 vCPU-hours.", "These runs were for 4 cuts of its faces together."]}}